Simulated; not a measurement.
{"formula": "Na2PaBr6", "space_group": "P4_2/mnm", "property": "vacancy", "of": {"defect": "Na vacancy", "charge": 0}, "method": {"name": "r²SCAN+rVV10 supercell, relaxed in a fixed cell", "program": "dft", "known_error": "In 25 pure metals the vacancy's energy was 0.3 eV from the measured one on average and up to 1.1 eV off, and five vacancies other than O's in compounds with a gap were 0.2 to 1.1 eV too low; no alloy or metallic compound was checked, and of magnetic compounds only two oxides, whose O vacancies were 0.3 and 0.9 eV too high."}, "notes": ["It is in a ferromagnetic supercell of 72 atoms that repeats every 13.6 Å.", "In the compound the chemical potential of Na is at most its element's, and wherever it is lower, the vacancy costs less by as much.", "Only the neutral defect was calculated, though in a crystal with a gap a charged one may cost less.", "The values leave out spin–orbit coupling.", "The remaining notes are on the crystal's structure and ground state.", "Few compounds of Pa have been made, so a missing competing phase is likelier than usual.", "A partly filled 5f shell has several states in r²SCAN, and a calculation can end in one that is up to 0.1 eV per atom above the lowest, with another gap and another ranking of the magnetic orders.", "r²SCAN puts the filled 5f levels of protactinium too high and the empty ones too low, so the real gap may be much wider than r²SCAN's, as it was by 1.5 to 2 eV in our tests of three dioxides.", "With spin–orbit coupling a gap in r²SCAN+rVV10 is usually too narrow, so it needn't be nearer the real one than the gap without.", "r²SCAN+rVV10 can choose the wrong magnetic order, or give one to a crystal that really has none."], "caution": "Some of these results are doubtful; see the notes after them.", "values": {"formation_energy_with_its_atom_put_in_its_element_eV": 2.61, "the_same_with_no_atom_moved_eV": 2.74, "element_as": "bcc Na (space group Im-3m)", "change_of_net_moment_muB": -1.0}, "structure": {"cell": {"a": 6.814, "c": 12.814}, "sites": [["Na", "4e", 0, 0, 0.334], ["Pa", "2a", 0, 0, 0], ["Br", "4f", 0.2911, 0.2911, 0], ["Br", "8j", 0.3015, 0.3015, 0.3398]], "relaxed_in": "r²SCAN+rVV10", "starting_structure": "a calculated one from the Open Quantum Materials Database"}, "ground_state": {"method": "r²SCAN+rVV10", "program": "dft", "energy_above_hull_meV_per_atom": 12, "magnetic_order": "ferromagnetic", "kind_of_order_is_decided_in_this_method": false}, "notes_on_the_results": {"notes": ["Relaxing moves the nearest atoms: 6 Br by 0.04 Å inwards on average.", "The crystal's gap in r²SCAN+rVV10 is 1.26 eV, and the vacancy leaves 1.0 holes in the valence band or near it. Further empty levels lie down to about 0.1 eV under the conduction band. Electrons or holes crowd the band of so small a cell, and an estimate of that, 0.03 eV, has been taken off the energy.", "Many real oxides, nitrides and halides trap a hole on one or two anions beside a cation's vacancy, and a functional without exact exchange tends to spread it. So such a vacancy's empty levels may lie much deeper in the gap, and nothing here shows that it is a shallow acceptor.", "A learned potential (PET-OMat) gave DFT its first guess. It finds the crystal itself ready to distort, which may be its own error, so it didn't look for other minima, and one may be lower.", "The supercell may have ended in another state of the 5f electrons than the perfect crystal, which would shift this energy.", "The remaining notes are on the crystal's structure and ground state.", "The crystal lies 12 meV per atom above another structure of this formula, one built by analogy with a form of Li₂UBr₆, in space group P-31c.", "The ground state's moments on protactinium are the spins alone, without the orbital moments that spin–orbit coupling brings. The real moments on protactinium, and their order, may be quite different, or they may vanish.", "The magnetic order is undecided, since the lowest states are too close to rank with confidence."]}, "run_times": {"this_property": ["The learned potential PET-OMat, relaxations of a supercell with a vacancy (71 atoms, 1 defect position): 61 s on 16 vCPUs (AMD EPYC).", "r²SCAN+rVV10 relaxation in a fixed cell, 2 runs (4 k-points, spin-polarised): 1.8 min (72 atoms, 5 steps) and 2.3 min (71 atoms, 4 steps) on 16 vCPUs (Intel Xeon).", "r²SCAN+rVV10 single point, 3 runs (71 atoms, spin-polarised): from 56 s (4 k-points) to 2.4 min (2×2×2 k-mesh) on 16 vCPUs (Intel Xeon), summing to 4.3 min.", "r²SCAN+rVV10 single point, 2 runs (18 atoms, spin-polarised): 32 s (16 k-points) and 39 s (32 k-points) on 4 vCPUs (Intel Xeon).", "Together these used 2.6 vCPU-hours.", "Its runs, timed or not, include those on the perfect crystal, but not any shared ones behind its element's energy."]}}